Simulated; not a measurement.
{"formula": "Cu2Mn3O8", "space_group": "C2/m", "property": "electric field gradients and quadrupole couplings", "method": {"name": "r²SCAN+U (U = 1.7 eV on Mn)", "program": "dft", "known_error": "In our tests on 74 crystals, none a known magnet or with a U, 83 quadrupole couplings lay typically 10% from the measured ones, but small ones can be far off, and in four salts with nearly degenerate d orbitals Fe's Mössbauer splittings were mostly 1.6 to 3 times too large."}, "notes": ["The gradients are for atoms at rest. Vzz is the tensor's principal value of largest size. A coupling is the size of eQVzz/h, for the isotope's tabulated quadrupole moment Q (Stone, IAEA, INDC(NDS)-0833, 2021). A site's number counts its element's sites in the structure's order.", "The gradients are those of the magnetic state, whose order, uneven filling of the orbitals or slight distortion can give a site a gradient or an asymmetry that the structure's symmetry forbids. Where it makes a site's atoms differ, the largest is given. An NQR line leaves out the hyperfine field of that order, which would split it.", "The remaining notes are on the crystal's structure and ground state.", "r²SCAN binds monovalent Cu in oxides too weakly against divalent Cu and the metal, by about 0.1 eV for each Cu atom in our test against measurement. So it makes Cu₂O unstable against CuO and Cu, though the real one is stable.", "r²SCAN+U can choose the wrong magnetic order, or give one to a crystal that really has none."], "caution": "The crystal's structure or ground state is in some doubt; see the notes after the results.", "values": {"sites": {"Cu": {"Vzz_1e21_V_per_m2": -18.8, "asymmetry": 0.0, "Vzz_axis": "towards a neighbouring O", "isotope": "63Cu", "quadrupole_coupling_size_MHz": 99.8, "highest_NQR_line_MHz": 49.9}, "Mn1": {"Vzz_1e21_V_per_m2": -4.64, "asymmetry": 0.37, "isotope": "55Mn", "quadrupole_coupling_size_MHz": 37.0, "highest_NQR_line_MHz": 10.8}, "Mn2": {"Vzz_1e21_V_per_m2": 4.01, "asymmetry": 0.54, "isotope": "55Mn", "quadrupole_coupling_size_MHz": 32.0, "highest_NQR_line_MHz": 9.14}, "O1": {"Vzz_1e21_V_per_m2": -3.35, "asymmetry": 0.24, "isotope": "17O", "quadrupole_coupling_size_MHz": 2.08, "highest_NQR_line_MHz": 0.616}, "O2": {"Vzz_1e21_V_per_m2": -9.09, "asymmetry": 0.01, "isotope": "17O", "quadrupole_coupling_size_MHz": 5.62, "highest_NQR_line_MHz": 1.69}, "O3": {"Vzz_1e21_V_per_m2": -3.36, "asymmetry": 0.12, "isotope": "17O", "quadrupole_coupling_size_MHz": 2.08, "highest_NQR_line_MHz": 0.623}}}, "structure": {"cell": {"a": 9.599, "b": 5.636, "c": 4.934, "beta": 100.83}, "sites": [["Cu", "4i", 0.2825, 0, 0.9331], ["Mn", "2a", 0, 0, 0], ["Mn", "4h", 0, 0.258, 0.5], ["O", "4i", 0.1006, 0, 0.362], ["O", "4i", 0.3973, 0, 0.6155], ["O", "8j", 0.1193, 0.2283, 0.8639]], "relaxed_in": "r²SCAN+U (U = 1.7 eV on Mn)", "starting_structure": "a measured one from the Crystallography Open Database"}, "ground_state": {"method": "r²SCAN+U", "program": "dft", "energy_above_hull_meV_per_atom": 12, "magnetic_order": "antiferromagnetic", "kind_of_order_is_decided_in_this_method": false}, "notes_on_the_results": {"notes": ["By Löwdin's projections, Cu's d orbitals hold 9.26 electrons, and dxy + dx²−y² − (dxz + dyz)/2 − dz² is −0.58, with z along the axis of Vzz. These counts move charge from anions to cations, so they compare only between sites with like neighbours, and to about 0.03 electron. A positive imbalance makes Vzz more positive, but uneven p orbitals, which aren't counted, often outweigh it.", "The remaining notes are on the crystal's structure and ground state.", "The magnetic order is undecided, since the states that were compared may fill their orbitals differently.", "The crystal has moments on Cu, which has no U, and in our tests on such compounds the gap in r²SCAN+U was typically a third of HSE06's."]}, "run_times": {"this_property": ["r²SCAN+U single point with electric field gradients (26 atoms, 168 k-points, spin-polarised): 74 s on 16 vCPUs (AMD EPYC).", "r²SCAN+U single point (26 atoms, 168 k-points, spin-polarised): 50 s on 16 vCPUs (AMD EPYC).", "Together these used 33 vCPU-minutes."]}}